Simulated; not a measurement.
{"formula": "V2Ga3Al4", "space_group": "C2/m", "property": "optical response and colour of a metal", "method": {"name": "r²SCAN", "program": "dft", "known_error": "In our tests on 21 metals, its reflectance near 633 nm missed the measured one by 4 percentage points in the median, but by 19 to 28 in copper, TiN and AuAl₂, and in an earlier test by 38 in VN."}, "notes": ["The spectrum is that of independent particles, without local fields or spin–orbit coupling. The free electrons' damping isn't calculated, but taken as 0.1 eV. The transitions between bands are smeared by 0.1 eV, and their lifetimes, which would smooth peaks and dips, are left out.", "A reflectance is a flat surface's at normal incidence, and the colour is that of its mirror reflection in daylight. They and ε are means over polarisations. The film is free-standing and has that mean ε, and the sunlight is AM1.5G. The sphere is far smaller than the wavelength, and a value for a range is a mean over photon energy.", "The lowest plasmon is taken as the first energy at which ε₁ rises through zero with an ε₂ under 2, or under 5 if that zero is sharp. The strongest peak of energy loss can lie far higher. Over 8 eV ε₁ often grazes zero, so the plasmon can be many eV wide, and another zero could have counted. Its energy hasn't been tested against measurement."], "values": {"unscreened_plasma_energy_of_free_electrons_eV": 2.37, "least_unscreened_plasma_energy_over_polarisations_eV": 2.15, "polarisation_of_plasmon_and_onset": "in the direction in which the crystal conducts best", "lowest_plasmon_eV": 16.86, "interband_onset_eV": null, "reflectance_percent": {"450 nm": 56, "550 nm": 57, "633 nm": 57, "650 nm": 57}, "permittivity_at_633_nm": {"ε1": 17, "ε2": 33}, "interband_ε2": {"0.5 eV": 25, "0.75 eV": 21, "1 eV": 23, "1.25 eV": 27, "1.5 eV": 30, "2 eV": 33, "3 eV": 26, "5 eV": 17}, "colour_CIELAB": {"L*": 80, "a*": 0, "b*": 1, "C*": 1}, "sunlight_absorbed_by_an_opaque_piece_percent": 44, "daylight_through_a_10_nm_film_percent": 13, "width_of_hyperbolic_range_eV": 0.0, "absorption_of_a_small_sphere_in_water_um2_per_um3": {"400 to 700 nm": 7.6, "700 to 1350 nm": 2.4}, "mean_interband_ε2_from_800_to_2500_nm": 24}, "structure": {"cell": {"a": 9.113, "b": 3.671, "c": 8.473, "beta": 111.37}, "sites": [["V", "4i", 0.3466, 0, 0.7842], ["Ga", "2a", 0, 0, 0], ["Ga", "4i", 0.3219, 0, 0.4448], ["Al", "4i", 0.0093, 0, 0.6731], ["Al", "4i", 0.3262, 0, 0.1116]], "relaxed_in": "r²SCAN", "starting_structure": "a calculated one from the Alexandria database"}, "ground_state": {"method": "r²SCAN", "program": "dft", "energy_above_hull_meV_per_atom": 89, "magnetic_order": "none"}, "notes_on_the_results": {"notes": ["The free electrons' plasma energy is 2.37 eV (2.7 at 18° from c, 2.2 along b and 2.1 at 40° from a). The plasmon is given for light polarised in the direction in which the crystal conducts best. That polarisation's ε₁ first rises through zero at 0.42 eV, but with an ε₂ of 39 that is too damped to count as a plasmon. The lowest zero that is sharp, or has little loss, is the plasmon at 16.86 eV.", "Up to 8 eV, the mean ε₂ of the transitions between bands has a local peak of 33 at 2.0 eV. For light polarised in the direction in which the crystal conducts best, the ε₂ of the transitions between bands is already over 1 at 0.3 eV, the lowest energy that is looked at, so no onset is given. A clear window, in which it stays under 1 just above the plasmon, is looked for only where the plasmon lies under 5 eV.", "At 633 nm, depending on the polarisation, the reflectance runs from 55 to 59%, a contrast of 5 points by the unrounded values.", "The absorption of a small sphere of it in water has no strong, clear peak between 0.5 and 5 eV, but rises to 25 μm² per μm³ by 5 eV. The sphere's plasmon needs ε₁ near −3.5 and a small ε₂.", "From 3.41 eV to 3.78 eV, ε₁ is negative for one polarisation and positive for another, and that is the widest of several such stretches. But to count as hyperbolic it has to be larger in size than ε₂ in both, and no such range is 0.05 eV wide. Within that stretch it comes nearest at 3.64 eV, where ε is −2.5 + 26i at 44° from a and 2.7 + 27i at 22° from c."]}, "run_times": {"this_property": ["r²SCAN single point with independent-particle optics (9 atoms, 480 k-points, 240-point k-mesh for the optics, 90 bands, k·p interpolation between the k-points): 77 s on 4 vCPUs (AMD EPYC)."]}}